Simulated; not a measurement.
{"formula": "Pd8P2Te", "space_group": "C2/m", "property": "orbital make-up of the electronic states", "method": {"name": "r²SCAN, with Löwdin's projections of the states", "program": "our DFT code", "known_error": "In our tests on 61 crystals, our DFT code and VASP agreed within 0.05 eV on a centre and 1 point on a share nine times in ten, but another choice of orbitals often changes a share by 10 to 60% of itself, and typically moves a centre by 0.1 eV, or by 0.3 for an early metal's d and 0.7 for a metal's p."}, "notes": ["Our DFT code projects the states on free atoms' orbitals, made orthogonal by Löwdin's method, and our own script averages over energy, so counts and shares are approximate.", "A shell's centre is the mean energy of the middle 80% of its filled states, over all its element's atoms, and its marks are the means around their 10% and 90% points. Its count includes its share of the bonds, so a formally empty shell has one too.", "Energies are from the Fermi level, and states are counted down to −12 eV, or −17 for P 3p, Te 5s and Te 5p. A shell may have gaps between its marks, so its centre is a mean and needn't be a level. Weight in a distant band can pull a mark far out, and the centre too.", "Densities of states are of both spins, and are converged to about 5%, except beside narrow peaks and in dips. Those at the Fermi level are averaged over about 0.1 eV, so beside a steep edge they take in its tail.", "The rest of the states lies in shells that aren't named, such as most elements' outer s, or in no orbital, as between the atoms. Most metals' empty p shells aren't projected on, so their neighbours' counts and shares take in part of that weight.", "These states are calculated without spin–orbit coupling, which would split Te 5p."], "structure": {"cell": {"a": 15.007, "b": 3.941, "c": 6.275, "beta": 113.21}, "sites": [["Pd", "4i", 0.0941, 0, 0.4746], ["Pd", "4i", 0.1819, 0, 0.9737], ["Pd", "4i", 0.3022, 0, 0.6764], ["Pd", "4i", 0.4555, 0, 0.2462], ["P", "4i", 0.3154, 0, 0.3205], ["Te", "2a", 0, 0, 0]], "relaxed_in": "r²SCAN", "starting_structure": "a calculated one from the Alexandria database"}, "values": {"filled_shells": {"Pd 4d": {"electrons_per_atom": 9.2, "centre_eV": -3.23, "lower_mark_eV": -5.6, "upper_mark_eV": -1.4}, "P 3p": {"electrons_per_atom": 3.4, "centre_eV": -5.54, "lower_mark_eV": -7.1, "upper_mark_eV": -1.2}, "Te 5s": {"electrons_per_atom": 1.8, "centre_eV": -12.51, "lower_mark_eV": -13.4, "upper_mark_eV": -4.7}, "Te 5p": {"electrons_per_atom": 4.0, "centre_eV": -4.84, "lower_mark_eV": -6.8, "upper_mark_eV": -1.0}}, "states_at_the_fermi_level_per_eV_per_atom": 0.37, "mean_states_per_eV_per_atom_in_ranges_from_the_fermi_level": {"−1.5 to 0 eV": 0.64, "−0.3 to 0 eV": 0.35, "0 to 0.3 eV": 0.38, "0 to 1.5 eV": 0.42}, "shares_at_the_fermi_level_percent": {"Pd 4d": 52, "P 3p": 19, "Te 5p": 12, "Te 5s": 2, "the rest": 15}, "states_at_the_fermi_level_per_eV_per_atom_of_its_element": {"Pd 4d": 0.27, "P 3p": 0.39, "Te 5s": 0.097, "Te 5p": 0.49}}, "ground_state": {"method": "r²SCAN", "program": "our DFT code", "energy_above_hull_meV_per_atom": 51, "magnetic_order": "none"}, "notes_on_the_results": {"notes": ["Within 1.5 eV of the Fermi level the density of states, per eV and atom and averaged over about 0.1 eV, is highest (1.55) at the lower end of that range. Within 1.5 eV of the Fermi level it is lowest (0.32) at +0.55 eV."]}, "run_times": {"this_property": ["Our DFT code, r²SCAN single point with density of states (11 atoms, 486 k-points, 3,468-point k-mesh for the density of states): 1.8 min on 16 vCPUs (Intel Xeon)."]}}